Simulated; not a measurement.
{"film": "amorphous In–Zn oxide (In:Zn = 5:1)", "defect": "one added H", "method": "Plane-wave PAW DFT in VASP 6.6.1, with the potentials In_d, Ga_d_GW, Zn, O and H, at 450 eV, in a periodic amorphous cell of about 72 metal atoms, made self-consistent at the one k-point (¼, ¼, ¼). Each run begins with a rough one in PBEsol, which in a charged cell gives a BRMIX warning, as it starts from neutral atoms. Every run is a single point at a structure that r²SCAN relaxed in our DFT code, in a cell that a learned potential had quenched. A defect's structure is a minimum from a search about one site. It needn't be the lowest there, nor its charge the stable one. The cell has one defect for about 100 O, and a uniform background cancels any charge. Its O are matched to the perfect film's by the least movement, which also names any vacant site, and a distance from the defect is from the nearest of that site and its H. r²SCAN and LAK are meta-GGAs, and HSE06 is a screened hybrid. A shift is a core electron's binding energy, as XPS sees it, less its element's mean in the perfect cell. An initial-state shift has no hole, and is that of the depth of r²SCAN's 1s level, for the metals too. A shift with the hole comes from the cost in total energy of taking an electron from one atom's O 1s, In 3d, Ga 2p or Zn 2p shell and out of the cell, while the valence electrons relax, without spin, and the atoms and the other core electrons are held. That cost less the 1s level's depth is set against its mean over eight O, or two atoms of that metal, drawn at random from the perfect cell, and the difference is added to the initial-state shift. A defect's cell is aligned with the perfect one on the levels of the half of the atoms that lie furthest from the defect. The atoms described are any hydroxyl's O, the nearest metal to any H on metal and, where electrons are trapped, the nearby metal or pair of metals whose spheres gain most s electrons in r²SCAN. Beside an H, those must also match the metals that hold the electrons in our DFT code. If that leaves no O or no metal, the most changed one is added, which is that within 4 Å whose 1s level the defect moves most, up or down. In, Ga and Zn count as bonded to O within 2.65, 2.35 and 2.5 Å, and to H within 2.45, 2.2 and 2.25, and H to O within 1.3.", "film's_making": "The film is modelled by 7 cubic, periodic and stoichiometric cells of 174 atoms, with no surface and no hydrogen of their own. A learned potential cooled each from a melt, at 30 K/ps from 1,900 to 700 K, at no pressure. Most compositions were cooled more slowly, but those like this one then tend to crystallise. 1 more of this film's cells was dropped for beginning to crystallise. r²SCAN relaxed the cells to zero pressure, though a cube keeps a shear stress of about 1 GPa, and aged them: it put a vacancy (neutral, and +2) or a proton at each O, or a hydride beside each metal atom, relaxed, undid that and relaxed again, and kept any form that was over 0.04 eV lower with no O–O or metal–metal bond. A wider search can still find lower ones. A sputtered or ALD film isn't made so, and its structure may differ.", "known_errors": "An initial-state shift can have the wrong sign beside a defect: in our first 450 or so defects, r²SCAN's hole added 0.4 to 1.0 eV at a hydroxyl, and took 0.3 to 1.0 eV from a metal with trapped electrons, 0.2 ± 0.1 from a hydride's metal and 0.1 ± 0.2 from an O beside a vacancy. Beside a charged defect that was alone, with no free carriers, the shifts would be roughly 0.2 eV higher for each positive charge and lower for each negative one, which can be 100% of them, and that isn't added. The few drawn atoms leave the zero of the shifts with a hole unsure by about 0.04 eV, or 8% of a shift of 0.5 eV. In five defects' cells, a cutoff of 600 eV or four k-points moved r²SCAN's shifts by at most 0.01 eV, or 2% of their mean size. Between gases, such shifts were within about 5% of those of PySCF with all electrons, though each metal had only two or three gases. No larger cell was tried, and no second code has repeated a film.", "lab_check": "Against hydroxyls' measured O 1s shifts in eight crystalline hydroxides and oxyhydroxides, r²SCAN's were 14% (0.16 eV) off on average, mostly too small, which passes our bar of 25%. LAK's and HSE06's were 12% off. In amorphous InGaZnO₄, ZnGa₂O₄ and ZnAl₂O₄, seven separations of O 1s from a metal's line, less the same in that metal's own oxide, were 92% (0.23 eV) off in r²SCAN, which misses that bar, though the sources themselves scatter by 0.1 to 0.3 eV. The shifts of metal–metal bonds in GaSe and InSe had the right sign and were 33% too small, but are too few for a test. No shift at a vacancy or a hydride was checked.", "series": "XPS shifts: added H atoms in amorphous In–Zn oxide (In:Zn = 5:1)", "cell": {"name": "cell 2, site 88", "atoms_with_no_defect": "In60 Zn12 O102", "side_Å": 13.31, "film's_density_g/cm³": 6.63}, "charge": "−1", "hydrogen_is": "a hydroxyl", "atoms_within_4_Å_of_the_defect_or_described_below,_by_their_numbers_in_this_cell,_xyz_in_Å": "H 174: 0.00 0.00 0.00; O 76: -0.87 0.28 -0.32; O 110: 1.15 -1.61 0.97; Zn 66: -0.51 2.24 -0.56; Zn 68: 0.48 -2.28 -0.76; O 88: 0.56 2.35 1.07; In 51: -1.47 -0.48 -2.20; In 18: -0.64 -1.74 1.97; O 96: 1.02 1.92 -1.92; O 103: -1.30 -2.63 0.01; O 95: 0.24 -1.62 -2.59; O 134: -1.32 0.11 2.98; In 22: 3.05 1.51 -0.96; In 48: 2.18 1.77 2.17; O 133: 2.88 -0.23 -2.19; In 25: 1.38 0.42 -3.45; O 115: -2.78 1.18 -2.33; O 130: 1.59 0.32 3.56", "about_this_form": ["In r²SCAN this form's highest filled level lies over the conduction edge or within 0.3 eV of it, so in a larger cell the band may take its electrons.", "Its H is bonded as at charge +1, and metals nearby trap the two further electrons. Except in Ga-rich films with no In, such forms nearly always lie over their site's form at +1 in HSE06, even with the Fermi level at the conduction edge.", "The film doesn't go back once this defect is undone, so its changes include a lasting rearrangement."], "atoms": [{"line": "O 1s of atom 76", "is": "a hydroxyl's O", "neighbours_(and_how_many_O_each_metal_has)": "Zn at 2.01 Å (4 O), In at 2.12 Å (5 O); H at 0.971 Å", "from_the_defect_Å": 0.97, "in_the_perfect_film": "Zn at 1.93 Å (4 O), In at 2.07 Å (6 O), In at 2.09 Å (5 O)", "moved_from_there_Å": 0.29, "initial-state_shift_in_r²SCAN_eV": 0.53, "of_which_the_change_from_the_perfect_film_eV": 0.93, "shift_with_the_hole_eV": {"r²SCAN": 1.38, "LAK": 1.51, "HSE06": 1.37}}, {"line": "In 3d of atom 22", "is": "a metal with a share of the trapped electrons", "neighbours": "O at 2.13, 2.28 and 2.31 Å; nearest metal In at 3.19 Å", "from_the_defect_Å": 3.54, "in_the_perfect_film": "O at 1.99, 2.10, 2.16, 2.17 and 2.23 Å; nearest metal In at 3.03 Å", "moved_from_there_Å": 0.45, "s_electrons_gained_in_r²SCAN": 0.22, "initial-state_shift_in_r²SCAN_eV": 0.31, "of_which_the_change_from_the_perfect_film_eV": 0.28, "shift_with_the_hole_eV": {"r²SCAN": -0.43, "LAK": -0.41, "HSE06": -0.5}}], "other_atoms_within_4_Å": {"columns": "the atom (and its neighbours), its distance from the defect in Å, its initial-state shift in r²SCAN, and the change in that from the perfect film, in eV", "rows": ["O 110 (In2Zn, was In3Zn) 2.20 -0.28 -0.45", "Zn 66 (4 O) 2.37 -0.06 0.03", "Zn 68 (4 O, was 5 O) 2.46 0.18 0.03", "O 88 (InZn2) 2.65 -0.28 0.14", "In 51 (5 O, was 6 O) 2.69 0.02 0.10", "In 18 (5 O) 2.71 0.33 -0.04", "O 96 (In3Zn) 2.90 0.03 -0.24", "O 103 (In3Zn, was In4Zn) 2.93 -0.42 -0.25", "O 95 (In3Zn) 3.06 0.17 0.06", "O 134 (In4) 3.26 0.14 -0.23", "In 48 (4 O, was 5 O) 3.55 -0.20 0.32", "O 133 (In3) 3.62 -0.51 -0.21", "In 25 (6 O) 3.74 -0.36 -0.13", "O 115 (In3Zn) 3.82 -0.42 0.06", "O 130 (In3) 3.91 -0.22 -0.11"]}, "initial-state_shifts_in_r²SCAN_of_the_cell's_101_O_other_than_a_hydroxyl's": {"mean_change_from_the_perfect_film_of_the_9_within_4_Å_eV": -0.14, "greatest_eV": {"here": 0.74, "at_the_same_sites_in_the_perfect_film": 0.62}, "number_over_+0.8_eV": {"here": 0, "at_the_same_sites_in_the_perfect_film": 0}}, "rough_addition_to_the_shifts_beside_the_defect_if_it_were_alone,_with_no_background_or_free_carriers,_as_a_point_charge_in_the_film's_calculated_static_permittivity_eV": -0.17, "mean_seconds_for_one_hole_on_16_vCPUs,_with_the_last_two_starting_from_r²SCAN's_orbitals": {"the start in PBEsol": 224, "r²SCAN": 308, "LAK": 496, "HSE06": 2261}, "run_times": ["r²SCAN ground state, with core levels and field gradients, in VASP, 2 runs (174 to 175 atoms): 547 to 627 s each on 16 vCPUs (AMD EPYC, Intel Xeon).", "single points with a core hole in r²SCAN, then LAK, then HSE06, in VASP, 2 runs (175 atoms): 2,495 to 4,089 s each on 16 vCPUs (AMD EPYC, Intel Xeon).", "LAK ground state, with core levels and field gradients, in VASP (175 atoms): 1,001 s on 16 vCPUs (AMD EPYC).", "HSE06 ground state, with core levels and field gradients, in VASP (175 atoms): 2,411 s on 16 vCPUs (Intel Xeon)."]}